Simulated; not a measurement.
{"formula": "MnPdTe2", "space_group": "R3m", "property": "plasma frequency and Fermi velocity", "method": {"name": "r²SCAN+rVV10", "program": "The DFT code and BoltzTraP2 26.3.1", "known_error": "In our tests on 28 metals, its plasma frequencies missed the measured ones by 13% in the median and were mostly too high, most of all in the magnets Fe and FeSn, at 1.7 and 2.6 times the measured."}, "notes": ["BoltzTraP2 interpolated the bands from 213 irreducible k-points. The sums over the Fermi surface are at 300 K, without spin–orbit coupling. The plasma frequency is Drude's, unscreened. All electrons are taken to have one mean free path λ, which isn't calculated. Correlations that make electrons heavier are left out.", "These are the figures of the magnetic order that is given, and can change much with that order.", "The remaining notes are on the crystal's structure and ground state.", "r²SCAN+rVV10 can give a metal moments that are too large, or that the real one lacks, and can choose the wrong order."], "values": {"plasma_frequency_eV": 3.47, "rms_fermi_velocity_1e5_m_per_s": 5.4, "resistivity_times_mean_free_path_1e-16_ohm_m2": 22.8, "lowest_plasma_frequency_eV": 2.37, "highest_plasma_frequency_eV": 3.9, "resistivity_times_mean_free_path_along_best_axis_1e-16_ohm_m2": 18.0, "resistivity_times_mean_free_path_along_worst_axis_1e-16_ohm_m2": 49.9, "spin_polarisation_of_current_percent": 41}, "structure": {"cell": {"a": 4.12, "c": 20.916}, "sites": [["Mn", "3a", 0, 0, 0], ["Pd", "3a", 0, 0, 0.2629], ["Te", "3a", 0, 0, 0.3931], ["Te", "3a", 0, 0, 0.8723]], "relaxed_in": "r²SCAN+rVV10", "starting_structure": "a calculated one from the Alexandria database"}, "ground_state": {"method": "r²SCAN+rVV10", "program": "dft", "energy_above_hull_meV_per_atom": 105, "magnetic_order": "ferromagnetic"}, "notes_on_the_results": {"notes": ["The plasma frequency is 3.90 eV in the ab plane and 2.37 along c, with a root mean square of 3.47.", "The resistivity times λ is 18.0 × 10⁻¹⁶ Ω m² in the ab plane and 49.9 along c, with a harmonic mean of 22.8.", "The mean plasma frequency is 2.91 eV for the majority spin and 1.88 eV for the minority spin, which add in squares. In these sums the two spins have 0.24 and 0.16 states per eV and atom, with root-mean-square velocities of 5.86 and 4.63 × 10⁵ m/s. With one relaxation time, the current's spin polarisation is 41%, in favour of the majority spin."]}, "run_times": {"this_property": ["r²SCAN+rVV10 single point with band energies, 3 runs (4 atoms, 2,048 k-points, spin-polarised): from 17 s (bands at 98 k-points) to 21 s (bands at 320 k-points) on 16 vCPUs (AMD EPYC), summing to 59 s.", "BoltzTraP2, band interpolation and Boltzmann transport, 2 runs (4 atoms, 8 bands): 9 s (98 irreducible k-points) and 11 s (213 irreducible k-points) on 4 vCPUs (AMD EPYC).", "Together these used 17 vCPU-minutes."]}}